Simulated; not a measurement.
{"formula": "Ag(O2)2F", "space_group": "C2/m", "property": "electric field gradients and quadrupole couplings", "method": {"name": "r²SCAN+rVV10", "program": "dft", "known_error": "In our tests on 74 crystals, none a known magnet or with a U, 83 quadrupole couplings lay typically 10% from the measured ones, but small ones can be far off, and in four salts with nearly degenerate d orbitals Fe's Mössbauer splittings were mostly 1.6 to 3 times too large."}, "notes": ["The gradients are for atoms at rest. Vzz is the tensor's principal value of largest size. A coupling is the size of eQVzz/h, for the isotope's tabulated quadrupole moment Q (Stone, IAEA, INDC(NDS)-0833, 2021).", "The gradients are those of the magnetic state, whose order, uneven filling of the orbitals or slight distortion can give a site a gradient or an asymmetry that the structure's symmetry forbids. Where it makes a site's atoms differ, the largest is given. An NQR line leaves out the hyperfine field of that order, which would split it.", "The remaining notes are on the crystal's structure and ground state.", "Where the moments lie on non-metals, the gap in r²SCAN+rVV10 can be far narrower than a hybrid functional's.", "r²SCAN+rVV10 can choose the wrong magnetic order, or give one to a crystal that really has none."], "structure": {"cell": {"a": 4.911, "b": 8.453, "c": 4.125, "beta": 104.34}, "sites": [["Ag", "2a", 0, 0, 0], ["O", "8j", 0.027, 0.3312, 0.6513], ["F", "2c", 0, 0, 0.5]], "relaxed_in": "r²SCAN+rVV10", "starting_structure": "a calculated one from the Alexandria database"}, "values": {"sites": {"Ag": {"Vzz_1e21_V_per_m2": -15.9, "asymmetry": 0.05}, "O": {"Vzz_1e21_V_per_m2": 14.8, "asymmetry": 0.05, "Vzz_axis": "towards a neighbouring O", "isotope": "17O", "quadrupole_coupling_size_MHz": 9.18, "highest_NQR_line_MHz": 2.75}, "F": {"Vzz_1e21_V_per_m2": 17.0, "asymmetry": 0.01}}}, "ground_state": {"method": "r²SCAN+rVV10", "program": "dft", "energy_above_hull_meV_per_atom": 67, "magnetic_order": "antiferromagnetic"}, "notes_on_the_results": {"notes": ["Among the atoms of O, Vzz lies along 2 different directions.", "By Löwdin's projections, O's p orbital along the axis of Vzz holds 1.17 electrons, and the two across it 1.51 each on average. These counts move charge from anions to cations, so they compare only between sites with like neighbours, and to about 0.03 electron. In our tests such counts followed large changes of a gradient, but not always those of about 10%.", "The remaining notes are on the crystal's structure and ground state.", "The crystal's relaxation began in space group P-1 with 6 atoms in the primitive cell, and ended within 0.03 Å of the higher symmetry of space group C2/m."]}, "run_times": {"this_property": ["r²SCAN+rVV10 single point with electric field gradients (6 atoms, 512 k-points, spin-polarised): 22 s on 16 vCPUs (AMD EPYC).", "r²SCAN+rVV10 single point (6 atoms, 512 k-points, spin-polarised): 22 s on 16 vCPUs (AMD EPYC).", "Together these used 12 vCPU-minutes."]}}